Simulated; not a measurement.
{"formula": "Li2Tm3Ge3", "space_group": "Cmcm", "property": "surface energy and work function", "of": {"face": "(1 0 0)", "termination": "Li2Tm3Ge3, with Li2Tm3Ge3 at 2.07 Å beneath it as cut"}, "method": {"name": "r²SCAN on a slab", "program": "our DFT code", "known_error": "In our r²SCAN tests on four faces of Fe and Ni, work functions were 0.25 to 1.0 eV too low, and Fe's mean surface energy matched measurement; other magnets' are untested."}, "notes": ["The slab was started in the crystal's magnetic order, and no other was tried at the face.", "The surface stress is rough: in our test on one face of a metal, it went from 0.8 to 1.9 N/m with the mesh and the thickness.", "The cut breaks 18.1 Tm–Ge (2.98 to 3.08 Å), 10.4 Li–Tm (3.14 to 3.29 Å), 5.2 Li–Ge (2.52 Å), 5.2 Tm–Tm (3.63 Å) and 2.6 Li–Li (3.09 Å) bonds per nm², for the two new faces together.", "The slab is bare and stoichiometric. A learned potential (PET-OMat) chose its cut and starting positions, from which r²SCAN relaxed it. A reconstruction may have been missed, and no other thickness was tried.", "The remaining notes are on the crystal's structure and ground state.", "Tm is calculated as trivalent, with its 4f electrons held in the core, so their moment and levels are left out. Its PAW file is pslibrary's, regenerated with an added f projector that was set by agreement with VASP.", "r²SCAN can give a metal moments that are too large, or that the real one lacks, and can choose the wrong order."], "caution": "The crystal's structure or ground state is in some doubt; see the notes after the results.", "values": {"surface_energy_J_per_m2": 1.49, "work_function_eV": 3.69, "tensile_surface_stress_averaged_over_directions_N_per_m": 0.7, "outer_atoms_move_out_from_slab_middle_A": {"Li": 0.4, "Tm": {"least": -0.18, "greatest": 0.09}, "Ge": {"least": -0.27, "greatest": 0.03}}}, "structure": {"cell": {"a": 4.146, "b": 11.105, "c": 13.917}, "sites": [["Li", "8f", 0, 0.2205, 0.0788], ["Tm", "4c", 0, 0.6387, 0.25], ["Tm", "8f", 0, 0.0721, 0.617], ["Ge", "4c", 0, 0.3315, 0.25], ["Ge", "8f", 0, 0.4011, 0.5452]], "relaxed_in": "r²SCAN", "starting_structure": "a calculated one from the Materials Project", "slab": {"atoms": 80, "thickness_A": 10.4, "surface_cell": {"a": 11.1, "b": 13.92, "gamma": 90.0}}}, "ground_state": {"method": "r²SCAN", "program": "our DFT code", "energy_above_hull_meV_per_atom": 86, "magnetic_order_without_4f_moments": "ferromagnetic", "kind_of_order_is_decided_in_this_method": false}, "notes_on_the_results": {"notes": ["The remaining notes are on the crystal's structure and ground state.", "The magnetic order is undecided, since a rougher run with opposed spins, which are slight within the atomic spheres, ended near or below parallel spins and wasn't followed up."]}, "run_times": {"this_property": ["The learned potential PET-OMat, first guess at the structure, which DFT may not use (16 atoms): 10 s on 4 vCPUs (AMD EPYC).", "The learned potential PET-OMat, screening and relaxations of candidate slabs, 3 runs (at most 96 atoms): from 33 s (1 face) to 5.0 min (13 faces) on 16 vCPUs, summing to 7.1 min.", "Our DFT code, r²SCAN relaxation in a fixed cell, 5 runs (spin-polarised, cell with vacuum): from 33 s (16 atoms, 81 k-points, 5 steps) to 5.8 min (80 atoms, 12 k-points, 6 steps) on 16 vCPUs, summing to 12 min.", "Our DFT code, r²SCAN single point, 7 runs (spin-polarised): from 89 s (16 atoms, 196 k-points, cell with vacuum) to 21 min (80 atoms, 20 k-points, cell with vacuum) on 16 vCPUs, summing to 42 min.", "Together these used 16 vCPU-hours.", "These runs were for 4 cuts of its faces together."]}}